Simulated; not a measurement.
{"material": "amorphous SiO₂/largely crystalline HfO₂ with an oxide layer of 50% La and 50% Th", "family": "dipole layers between amorphous silica and largely crystalline hafnia", "design": {"dopant": "Th", "codopant": "La", "share": 50}, "added_cations_1e14_per_cm2": {"La": 3.63, "Th": 3.63}, "method": "Learned potentials made this structure. NEP89 quenched the two films, and PET-MAD relaxed them, and then, with every mass set to 25 u, melted the middle of the stack at 5000 K, held it at 3200 K for 4.5 ps, cooled it to 1400 K in 9 ps and then to 100 K, and relaxed it. r²SCAN at 500 eV (PAW, Γ point, dipole correction) then relaxed it for up to 12 steps, towards 0.12 eV/Å. Atoms tagged 0 stayed where the potentials put them, and those tagged 2 moved as one body. The undoped stacks' and crystalline oxides' values were calculated beforehand in the DFT code, with the same PAW files. A threshold shift is the vacuum step of a blank, which is the same stack with a layer of HfO₂, less this stack's.", "check_against_measurements": "This method missed its check: for six elements, differences between mean shifts were 0.32 V off, where 0.25 was allowed and predicting no change gives 0.44. That supports a large change's direction, and not its size. The other quantities are unchecked. No measured shift was compared for Th.", "limits": "There is no silicon channel, gate metal or fixed charge, and the layer was put at the interface by hand. The potentials have no explicit long-range electrostatics. PET-MAD's energies favour large dipoles more than r²SCAN's do, so it probably exaggerates differences between layers. The slab's free faces can set its gap. The melt's height is fixed by an assumed volume for each oxide, which the added thickness mostly repeats.", "note": "This is one small glass. Its step scatters from glass to glass by 0.6 to 1.2 V, depending on the layer, so only the mean of many is a prediction. A state's shares are as the DFT code divides it among the atoms, and another division would give other shares.", "zero_of_the_shifts": "The blank only adds HfO₂ to HfO₂, which should shift nothing, yet its vacuum step lies 0.26 ± 0.05 V from that of the stack with no layer, for an unknown cause. So the zero of these shifts is unsure by about that much, and those from the blank were mostly more negative than the measured ones.", "threshold_shift_of_all_cells_V": {"mean": -0.472, "standard_error": 0.069, "cells": 128, "mean_from_the_stack_with_no_layer": -0.207}, "r2SCAN": {"vacuum_step_hafnia_less_silica_eV": -0.995, "slab_gap_eV": 3.812, "highest_filled_state_shares": {"Si": 0.01, "O": 0.94, "Hf": 0.01, "La": 0.03, "Th": 0.01}, "lowest_empty_state_shares": {"Si": 0.0, "O": 0.45, "Hf": 0.54, "La": 0.0, "Th": 0.01}, "threshold_shift_V": -0.937, "largest_force_left_eV_per_angstrom": 0.1, "dopants": {"La": {"effective_coordination_number": 5.72, "oxygen_bond_angstrom": 2.431, "share_of_its_oxygens_on_Si": 0.59, "share_of_its_oxygens_on_Hf": 0.41}, "Th": {"effective_coordination_number": 5.72, "oxygen_bond_angstrom": 2.328, "share_of_its_oxygens_on_Si": 0.41, "share_of_its_oxygens_on_Hf": 0.59}}, "Si_O_Si_bridges": 41, "oxygens_on_one_Si": 14, "O_O_bonds": 0}, "structure_from_the_learned_potentials": {"cell_angstrom": [10.5, 10.5, 30.0], "elements": "Si O O O O Si Si O O O Si O Si O O Si Si O Si Si O O O O O O O Si O O Si O O O O O O O Si O Si Si O O Si O Si O O O O Si O O O O Si O O O Si O O Si O O Si O O Si Si Si O Hf Hf O O O O O O O O Hf O Hf O O O O O Hf O Hf O Hf O O O O O Hf Hf O O Hf Hf O O O O O Hf Hf O O O O Hf Hf O O O O Hf Hf O O O O Hf Hf O O Hf Hf O Hf Hf O O O Hf O O O O O La O O Th La O O O La Th O Th O O Th La O O", "tags": "0000010110110111001010101011001011000011011001010110110111100001101001002212221211111122212121211221211122121112221111221221121112222221122122111111111111111111111111", "positions_angstrom": [[2.89, 8.423, 5.969], [7.888, 6.806, 6.317], [8.286, 2.009, 7.296], [9.665, 8.575, 5.821], [4.387, 8.602, 5.394], [6.102, 1.144, 15.333], [6.776, 9.222, 8.851], [6.234, 2.0, 10.684], [9.483, 4.922, 15.514], [8.072, 8.752, 7.987], [0.595, 8.471, 14.102], [10.339, 5.441, 10.668], [1.938, 3.24, 7.036], [7.746, 10.074, 9.941], [1.924, 0.071, 17.051], [8.991, 6.089, 10.048], [1.843, 8.073, 8.51], [3.144, 2.26, 6.557], [6.917, 5.588, 12.176], [1.388, 6.0, 6.511], [8.024, 5.437, 13.364], [4.971, 0.527, 5.804], [1.579, 8.749, 12.752], [1.742, 9.541, 5.612], [7.69, 5.443, 10.762], [8.966, 5.626, 8.506], [9.023, 7.687, 10.345], [9.211, 4.486, 13.982], [0.643, 9.047, 7.969], [0.4, 2.81, 6.732], [0.246, 1.007, 10.313], [2.182, 4.626, 6.273], [5.957, 9.626, 12.425], [2.484, 2.143, 14.529], [7.006, 9.18, 5.559], [5.868, 2.868, 6.248], [1.496, 6.551, 8.042], [10.315, 5.756, 6.214], [2.37, 7.824, 11.668], [5.928, 8.34, 9.967], [8.16, 8.385, 6.392], [8.994, 9.265, 10.749], [5.883, 8.168, 15.691], [10.125, 0.452, 6.341], [8.85, 5.644, 6.882], [1.849, 1.482, 10.382], [0.329, 9.528, 6.431], [2.034, 8.128, 10.101], [4.987, 1.571, 8.308], [9.923, 1.721, 11.489], [1.952, 6.292, 12.054], [9.874, 1.693, 7.313], [10.459, 9.909, 10.463], [0.14, 1.841, 16.125], [2.157, 7.042, 5.534], [4.068, 3.186, 10.104], [5.536, 8.362, 11.569], [1.902, 3.85, 11.348], [8.664, 9.574, 12.293], [5.635, 9.435, 7.724], [4.702, 1.822, 6.715], [6.578, 3.609, 8.61], [3.113, 8.473, 7.586], [0.907, 5.083, 11.798], [8.502, 8.592, 16.349], [1.97, 3.516, 8.621], [2.459, 2.979, 10.063], [10.328, 1.296, 8.798], [8.047, 4.34, 6.418], [5.504, 2.635, 9.448], [7.188, 3.207, 7.14], [5.518, 9.542, 6.11], [3.536, 2.086, 22.778], [0.036, 0.616, 24.172], [3.248, 6.206, 20.819], [7.032, 2.085, 22.783], [5.281, 4.573, 24.548], [5.287, 7.014, 24.599], [5.824, 0.538, 20.104], [5.288, 9.822, 24.545], [2.879, 0.822, 20.036], [6.434, 7.156, 12.314], [8.67, 5.79, 20.365], [4.035, 9.736, 20.043], [2.925, 6.568, 17.263], [10.205, 4.652, 20.311], [0.033, 4.614, 22.591], [0.03, 7.337, 22.786], [0.041, 9.865, 22.587], [8.433, 0.651, 20.784], [1.788, 9.82, 24.542], [3.913, 4.843, 17.397], [3.533, 4.614, 22.593], [3.36, 2.724, 19.995], [0.034, 2.088, 22.785], [7.003, 2.165, 20.462], [2.451, 8.239, 20.588], [3.534, 7.335, 22.789], [8.782, 4.573, 24.547], [4.754, 9.121, 18.271], [7.038, 7.333, 22.78], [2.158, 2.059, 16.511], [6.775, 8.617, 17.456], [1.104, 6.126, 20.548], [1.788, 1.761, 24.595], [3.537, 0.615, 24.17], [6.731, 5.636, 19.656], [8.78, 7.018, 24.606], [7.815, 10.044, 18.423], [3.542, 2.7, 17.98], [5.178, 3.017, 20.948], [3.54, 9.86, 22.588], [7.034, 5.867, 24.175], [8.782, 3.203, 23.074], [3.215, 4.767, 19.461], [5.174, 6.067, 20.766], [6.849, 2.089, 16.392], [1.445, 2.999, 20.835], [7.033, 0.618, 24.174], [8.784, 8.453, 23.071], [5.411, 8.667, 21.022], [1.782, 4.57, 24.547], [8.788, 9.826, 24.539], [5.704, 5.477, 17.947], [10.344, 1.241, 20.535], [1.783, 8.451, 23.071], [7.075, 7.603, 19.11], [5.68, 2.036, 13.96], [9.02, 3.035, 20.993], [5.282, 1.766, 24.601], [5.283, 3.205, 23.073], [5.287, 8.451, 23.072], [1.778, 7.012, 24.601], [7.035, 9.863, 22.59], [0.029, 5.866, 24.177], [7.262, 9.448, 20.361], [9.977, 1.697, 18.68], [1.785, 3.203, 23.071], [3.531, 5.865, 24.178], [8.948, 8.459, 20.965], [8.782, 1.766, 24.6], [7.035, 4.611, 22.592], [0.244, 8.004, 20.119], [0.349, 9.981, 19.67], [0.171, 4.604, 13.162], [8.829, 2.918, 13.895], [7.276, 0.162, 14.668], [5.668, 4.63, 12.379], [0.288, 1.545, 13.742], [4.395, 4.44, 15.429], [10.227, 4.697, 18.321], [10.173, 10.163, 17.357], [7.39, 1.18, 12.33], [0.107, 9.928, 14.68], [0.114, 7.83, 18.187], [1.526, 7.782, 15.249], [8.677, 3.158, 17.114], [0.746, 6.022, 16.726], [7.235, 3.582, 19.125], [4.164, 3.546, 13.604], [1.91, 4.132, 16.577], [3.972, 7.964, 11.787], [7.691, 8.471, 14.198], [3.585, 8.904, 16.218], [4.766, 0.393, 15.824], [9.805, 7.562, 13.824]]}, "structure_after_r2SCAN": {"cell_angstrom": [10.5, 10.5, 30.0], "elements": "Si O O O O Si Si O O O Si O Si O O Si Si O Si Si O O O O O O O Si O O Si O O O O O O O Si O Si Si O O Si O Si O O O O Si O O O O Si O O O Si O O Si O O Si O O Si Si Si O Hf Hf O O O O O O O O Hf O Hf O O O O O Hf O Hf O Hf O O O O O Hf Hf O O Hf Hf O O O O O Hf Hf O O O O Hf Hf O O O O Hf Hf O O O O Hf Hf O O Hf Hf O Hf Hf O O O Hf O O O O O La O O Th La O O O La Th O Th O O Th La O O", "tags": "0000010110110111001010101011001011000011011001010110110111100001101001002212221211111122212121211221211122121112221111221221121112222221122122111111111111111111111111", "positions_angstrom": [[2.89, 8.423, 5.969], [7.888, 6.806, 6.317], [8.286, 2.009, 7.296], [9.665, 8.575, 5.821], [4.387, 8.602, 5.394], [6.411, 1.125, 15.268], [6.776, 9.222, 8.851], [6.214, 1.969, 10.694], [9.732, 4.994, 15.478], [8.072, 8.752, 7.987], [0.832, 8.495, 14.012], [10.547, 5.506, 10.559], [1.938, 3.24, 7.036], [7.801, 10.075, 9.914], [2.263, 0.044, 16.854], [9.141, 6.098, 10.025], [1.843, 8.073, 8.51], [3.144, 2.26, 6.557], [7.094, 5.612, 12.174], [1.388, 6.0, 6.511], [8.158, 5.496, 13.415], [4.971, 0.527, 5.804], [1.781, 8.813, 12.669], [1.742, 9.541, 5.612], [7.925, 5.403, 10.814], [8.966, 5.626, 8.506], [9.13, 7.694, 10.269], [9.382, 4.543, 13.972], [0.643, 9.047, 7.969], [0.4, 2.81, 6.732], [0.319, 1.002, 10.284], [2.182, 4.626, 6.273], [6.066, 9.661, 12.356], [2.757, 2.081, 14.358], [7.006, 9.18, 5.559], [5.868, 2.868, 6.248], [1.496, 6.551, 8.042], [10.315, 5.756, 6.214], [2.528, 7.828, 11.623], [5.992, 8.304, 9.947], [8.16, 8.385, 6.392], [9.086, 9.265, 10.667], [6.217, 8.132, 15.572], [10.125, 0.452, 6.341], [8.85, 5.644, 6.882], [1.919, 1.474, 10.343], [0.329, 9.528, 6.431], [2.128, 8.129, 10.079], [4.987, 1.571, 8.308], [9.996, 1.714, 11.455], [2.113, 6.302, 12.029], [9.874, 1.693, 7.313], [10.557, 9.904, 10.401], [0.492, 1.834, 15.985], [2.157, 7.042, 5.534], [4.105, 3.22, 10.076], [5.668, 8.362, 11.561], [1.98, 3.844, 11.331], [8.804, 9.548, 12.218], [5.635, 9.435, 7.724], [4.702, 1.822, 6.715], [6.578, 3.609, 8.61], [3.113, 8.473, 7.586], [1.046, 5.127, 11.744], [8.844, 8.498, 16.22], [1.97, 3.516, 8.621], [2.507, 2.98, 10.041], [10.328, 1.296, 8.798], [8.047, 4.34, 6.418], [5.527, 2.625, 9.45], [7.188, 3.207, 7.14], [5.518, 9.542, 6.11], [4.016, 2.082, 22.583], [0.515, 0.612, 23.976], [3.724, 6.193, 20.634], [7.511, 2.081, 22.587], [5.76, 4.569, 24.353], [5.766, 7.01, 24.404], [6.262, 0.521, 19.95], [5.767, 9.818, 24.349], [3.306, 0.825, 19.865], [6.608, 7.176, 12.277], [9.158, 5.788, 20.154], [4.478, 9.75, 19.914], [3.334, 6.533, 17.051], [10.676, 4.626, 20.12], [0.512, 4.609, 22.396], [0.51, 7.333, 22.59], [0.52, 9.86, 22.392], [8.896, 0.629, 20.606], [2.268, 9.816, 24.347], [4.337, 4.812, 17.189], [4.013, 4.61, 22.397], [3.819, 2.72, 19.799], [0.513, 2.084, 22.59], [7.469, 2.139, 20.287], [2.882, 8.247, 20.461], [4.013, 7.33, 22.593], [9.261, 4.569, 24.351], [5.132, 9.078, 18.141], [7.518, 7.329, 22.584], [2.52, 2.032, 16.35], [7.13, 8.582, 17.332], [1.585, 6.097, 20.331], [2.268, 1.757, 24.399], [4.016, 0.611, 23.974], [7.188, 5.613, 19.473], [9.259, 7.013, 24.411], [8.198, 10.019, 18.254], [3.932, 2.681, 17.786], [5.649, 3.008, 20.756], [4.02, 9.855, 22.392], [7.514, 5.863, 23.98], [9.262, 3.199, 22.878], [3.687, 4.753, 19.278], [5.648, 6.035, 20.6], [7.176, 2.004, 16.362], [1.908, 2.999, 20.636], [7.512, 0.614, 23.978], [9.263, 8.449, 22.875], [5.868, 8.648, 20.843], [2.261, 4.565, 24.352], [9.267, 9.822, 24.344], [6.127, 5.452, 17.773], [10.813, 1.21, 20.341], [2.263, 8.446, 22.875], [7.499, 7.575, 18.963], [5.984, 2.037, 13.914], [9.492, 3.018, 20.808], [5.761, 1.762, 24.406], [5.762, 3.201, 22.878], [5.766, 8.447, 22.877], [2.257, 7.008, 24.405], [7.514, 9.859, 22.395], [0.509, 5.861, 23.981], [7.714, 9.432, 20.194], [10.396, 1.642, 18.501], [2.264, 3.199, 22.876], [4.011, 5.861, 23.983], [9.393, 8.443, 20.79], [9.261, 1.762, 24.405], [7.515, 4.607, 22.396], [0.691, 7.967, 19.969], [0.778, 9.935, 19.497], [0.283, 4.66, 13.084], [9.028, 2.968, 13.93], [7.55, 0.128, 14.569], [5.855, 4.64, 12.263], [0.49, 1.583, 13.67], [4.792, 4.402, 15.244], [10.683, 4.621, 18.142], [10.548, 10.086, 17.2], [7.544, 1.149, 12.257], [0.261, 9.929, 14.559], [0.53, 7.798, 18.033], [1.789, 7.873, 15.173], [9.039, 3.12, 16.961], [1.13, 5.996, 16.598], [7.702, 3.572, 18.966], [4.406, 3.462, 13.45], [2.303, 4.107, 16.352], [4.122, 7.918, 11.764], [8.0, 8.421, 14.118], [3.936, 8.878, 16.099], [5.05, 0.4, 15.734], [10.11, 7.514, 13.692]]}, "run_times": ["melt and quench of 2 cells with the learned potential PET-MAD, 64 runs (166 atoms): 2,621 to 6,286 s each on 4 vCPUs (AMD EPYC, Intel Xeon).", "r²SCAN relaxation, 128 runs (166 atoms): 142 to 2,035 s each on 16 vCPUs (AMD EPYC, Intel Xeon).", "HSE06 single point, 4 runs (166 atoms): 445 to 639 s each on 16 vCPUs (AMD EPYC)."]}